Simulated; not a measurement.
{"material": "amorphous Sb₃₂Ga₂₈Te₄₀", "family": "selector and phase-change alloys", "design": {"base": "Sb", "second": "Te", "second_percent": 40, "third": "Ga", "third_percent": 28, "fourth": null, "fourth_percent": 0}, "nominal_atomic_percent": {"Ga": 28.0, "Sb": 32.0, "Te": 40.0}, "method": "One cell of this glass, which learned potentials quenched from the melt and DFT then relaxed. One cell's values scatter about the glass's. The melts were cooled under a load, which was chosen to bring six trial glasses near their measured densities. So fast a quench leaves more disorder than a real glass has, and the composition may really crystallise or unmix. VASP then calculated the cells in r²SCAN+rVV10 at one k-point, without spin. A cell counts as relaxed if no force is over 0.15 eV/Å. A learned potential proposes how the ions follow a strain or a field, and directions in which it slides are pinned. That can leave one cell's modulus a fifth too high. The moduli are Voigt's averages, an upper bound. Neighbours are counted within 0.4 Å of the sum of their covalent radii but not across four-membered rings, and their means are over the atoms. The mean bond length averages each kind of bond's median. The formation energy is from the elements' crystals and molecules, whose runs had their own cutoff and k-meshes, with no correction. The electrons' responses are plain r²SCAN's. The spectrum is of independent electrons on a finer mesh, with the empty bands raised by HSE06's shift. Tauc's line is fitted where α is 100,000 to 400,000 per cm. The index is at 1550 nm, from that spectrum alone. The index leaves out the defects' absorption, below the Tauc gap or under 0.25 eV in r²SCAN. A nearly gapless cell's index can be a fifth from the others'.", "check_against_measurements": {"summary": "Against measurements on chalcogenide films and glasses, this method's mean error, and its root-mean-square error in a change, were: density 3% low and 4% (32 cases, and 1 with no value); Young's modulus 14% low and 20% (32 cases); index 7% high and 11% (18 cases); dielectric constant κ 4% high and 24% (8 cases, and 2 with no value); Tauc gap 22% low and 29% (27 cases). Over amorphous materials of all sorts, they were 1% high and 2% for 50 bond lengths, and 1% high and 13% for 53 coordination numbers. Between like materials the Tauc gap did no better than predicting no change. There were too few cases to judge dielectric constant κ. No formation energy or thermal conductivity was compared.", "properties": {"density": {"bar": "met", "least_change_taken_as_resolved": "10%"}, "Young's modulus": {"bar": "missed, with an error in a change of 20%, against a bar of 13% and 44% for predicting no change", "least_change_taken_as_resolved": "22%"}, "refractive index": {"bar": "missed, with an error in a change of 11%, against a bar of 3.5% and 22% for predicting no change", "least_change_taken_as_resolved": "13%"}, "mean bond length": {"bar": "missed, with an error in a change of 2.7% among films, against a bar of 2% and 22% for predicting no change", "least_change_taken_as_resolved": "4%"}, "mean coordination number": {"bar": "missed, with an error in a change of 13% (15% among films), against a bar of 10% and 69% for predicting no change", "least_change_taken_as_resolved": "17%"}}, "failed": {"Tauc gap, between like materials": "an error in a change of 29%, against a bar of 9% and 24% for predicting no change"}}, "atoms_in_the_cell": {"Ga": 28, "Sb": 32, "Te": 40}, "density_g_per_cm3": 5.572, "youngs_modulus_gpa": 29.481, "mean_coordination": 3.2, "mean_bond_length_angstrom": 2.74, "formation_energy_ev_per_atom": -0.122, "bulk_modulus_gpa": 20.189, "shear_modulus_gpa": 11.73, "failures": [], "structure_from_the_learned_potential": {"cubic_cell_side_angstrom": 14.698, "positions_angstrom": {"Ga": [[0.49, 11.692, 0.289], [10.754, 12.274, 10.996], [11.743, 11.968, 4.763], [3.19, 13.896, 14.25], [7.636, 4.759, 13.836], [7.548, 8.165, 0.187], [4.648, 5.905, 0.275], [10.523, 9.755, 6.995], [6.588, 1.026, 7.241], [1.283, 2.125, 7.21], [8.685, 11.757, 1.351], [0.466, 10.748, 6.79], [13.403, 6.504, 8.549], [3.442, 9.716, 7.988], [6.446, 4.295, 7.744], [9.614, 6.187, 7.913], [7.903, 13.38, 9.808], [6.278, 8.387, 7.782], [10.4, 1.58, 12.057], [3.337, 9.003, 4.606], [10.733, 7.887, 0.149], [8.319, 14.646, 3.922], [13.155, 2.417, 4.619], [4.175, 1.859, 10.228], [14.557, 12.616, 11.682], [14.186, 8.889, 5.533], [9.12, 3.123, 4.8], [7.812, 11.259, 12.484]], "Sb": [[1.254, 3.753, 11.562], [5.478, 0.237, 0.472], [12.283, 9.475, 13.436], [12.964, 4.055, 9.417], [3.942, 12.342, 12.196], [3.391, 14.035, 9.629], [1.707, 6.566, 12.127], [12.767, 0.934, 2.419], [9.139, 3.799, 11.147], [7.283, 2.095, 13.478], [9.511, 0.538, 14.309], [3.357, 8.194, 0.62], [2.517, 14.541, 6.738], [3.798, 2.846, 12.699], [4.854, 1.345, 3.05], [0.567, 2.073, 1.597], [1.236, 6.972, 9.285], [11.87, 4.958, 11.902], [13.989, 5.261, 0.723], [14.591, 13.382, 7.149], [3.008, 5.118, 3.723], [1.106, 3.22, 4.772], [6.027, 12.176, 1.427], [1.139, 0.853, 13.754], [2.04, 0.624, 3.63], [10.301, 3.69, 8.453], [13.761, 6.884, 13.088], [9.327, 6.838, 5.318], [0.997, 9.329, 3.44], [11.051, 2.674, 0.76], [1.324, 6.85, 2.178], [12.758, 2.547, 13.087]], "Te": [[6.776, 13.691, 12.18], [7.228, 4.976, 5.282], [1.199, 9.775, 9.28], [11.725, 9.288, 4.645], [3.078, 11.304, 5.929], [5.226, 5.328, 12.424], [8.989, 7.002, 12.966], [11.378, 4.326, 5.173], [7.211, 6.393, 9.207], [13.669, 13.686, 13.994], [7.993, 9.308, 6.024], [9.17, 9.223, 1.968], [3.506, 3.735, 1.3], [10.317, 14.639, 9.936], [4.747, 2.697, 6.346], [9.056, 0.925, 6.277], [1.478, 10.77, 12.709], [10.285, 13.215, 2.864], [10.147, 11.748, 13.669], [4.008, 7.417, 6.684], [6.103, 13.286, 7.929], [11.217, 8.063, 8.964], [10.79, 12.319, 7.141], [8.751, 10.815, 10.049], [6.987, 5.922, 1.5], [11.665, 6.214, 1.919], [2.49, 12.482, 1.7], [5.39, 10.023, 9.592], [14.367, 6.395, 6.113], [0.642, 0.008, 10.324], [5.943, 9.89, 13.672], [14.132, 12.926, 4.337], [5.974, 13.465, 4.101], [8.196, 2.201, 2.564], [13.341, 1.556, 7.158], [12.928, 11.18, 10.307], [2.573, 3.69, 8.99], [13.47, 10.006, 1.248], [6.814, 2.346, 9.598], [5.125, 8.89, 2.736]]}}, "structure_relaxed_by_dft": {"cubic_cell_side_angstrom": 14.834, "positions_angstrom": {"Ga": [[0.527, 11.818, 0.277], [10.818, 12.353, 11.061], [11.861, 12.088, 4.848], [3.219, 14.09, 14.498], [7.782, 4.948, 14.127], [7.586, 8.317, 0.129], [4.686, 5.934, 0.328], [10.567, 9.855, 6.986], [6.678, 0.943, 7.215], [1.365, 2.118, 7.332], [8.794, 12.014, 1.278], [0.459, 10.841, 6.916], [13.468, 6.585, 8.595], [3.436, 9.763, 8.058], [6.487, 4.354, 7.77], [9.679, 6.334, 7.904], [7.884, 13.402, 9.858], [6.296, 8.442, 7.847], [10.521, 1.472, 12.068], [3.268, 8.979, 4.67], [10.817, 8.024, 0.363], [8.506, 14.79, 3.856], [13.363, 2.549, 4.677], [4.312, 1.953, 10.333], [14.643, 12.81, 11.873], [14.307, 9.012, 5.628], [9.128, 3.166, 4.775], [7.81, 11.31, 12.578]], "Sb": [[1.411, 3.67, 11.742], [5.56, 0.328, 0.416], [12.327, 9.464, 13.565], [13.056, 4.096, 9.426], [3.957, 12.535, 12.322], [3.353, 14.266, 9.903], [1.634, 6.509, 12.328], [12.904, 1.037, 2.475], [9.117, 3.669, 11.194], [7.673, 2.385, 13.421], [9.683, 0.608, 14.448], [3.255, 8.147, 0.646], [2.469, 14.519, 7.019], [4.017, 2.871, 12.836], [4.956, 1.322, 3.065], [0.666, 2.015, 1.745], [1.134, 6.955, 9.485], [11.891, 5.006, 11.924], [13.9, 5.203, 0.852], [14.6, 13.396, 7.411], [3.072, 5.166, 3.826], [1.257, 3.154, 4.838], [6.102, 12.425, 1.352], [1.166, 0.917, 13.99], [2.157, 0.533, 3.725], [10.535, 3.822, 8.144], [13.776, 6.798, 13.289], [9.314, 6.988, 5.294], [0.945, 9.279, 3.472], [11.447, 2.744, 0.547], [1.267, 6.763, 2.225], [12.907, 2.502, 12.876]], "Te": [[6.86, 13.795, 12.282], [7.241, 5.048, 5.305], [1.188, 9.755, 9.367], [11.823, 9.406, 4.673], [3.076, 11.304, 5.949], [5.359, 5.393, 12.63], [9.177, 7.052, 13.194], [11.401, 4.396, 5.319], [7.312, 6.45, 9.238], [13.844, 13.887, 14.219], [7.983, 9.428, 6.056], [9.119, 9.442, 1.949], [3.644, 3.738, 1.45], [10.297, 14.676, 9.964], [4.823, 2.648, 6.422], [9.156, 0.937, 6.24], [1.465, 10.946, 12.795], [10.475, 13.334, 2.836], [10.179, 11.81, 13.719], [4.001, 7.446, 6.807], [6.135, 13.357, 7.918], [11.278, 8.177, 8.993], [10.836, 12.404, 7.208], [8.799, 10.88, 10.132], [7.016, 6.133, 1.564], [11.816, 6.445, 2.193], [2.525, 12.561, 1.729], [5.401, 10.058, 9.669], [14.478, 6.481, 6.194], [0.634, 0.057, 10.513], [5.923, 9.829, 13.623], [14.214, 13.16, 4.555], [6.188, 13.514, 4.025], [8.353, 2.211, 2.513], [13.551, 1.785, 7.204], [13.056, 11.393, 10.41], [2.698, 3.756, 9.097], [13.558, 10.142, 1.154], [6.961, 2.345, 9.524], [5.01, 8.932, 2.747]]}}, "run_times": ["melt and quench on a learned NEP in LAMMPS, and an anneal on PET-MAD-S 1.6, 6 runs (100 atoms): 955 to 1,121 s each on 4 vCPUs (AMD EPYC).", "r²SCAN+rVV10 relaxation in VASP, 6 runs (100 atoms): 695 to 1,525 s each on 16 vCPUs (AMD EPYC).", "r²SCAN response to a field in VASP, 4 runs (100 atoms): 1,858 to 3,526 s each on 16 vCPUs (AMD EPYC, Intel Xeon).", "r²SCAN+rVV10 force constants in VASP, 4 runs (100 atoms): 500 to 783 s each on 16 vCPUs (AMD EPYC, Intel Xeon).", "r²SCAN+rVV10 elastic constants in VASP, 6 runs (100 atoms): 736 to 1,476 s each on 16 vCPUs (AMD EPYC, Intel Xeon).", "HSE06 levels in VASP, 4 runs (100 atoms): 152 to 283 s each on 16 vCPUs (AMD EPYC).", "r²SCAN optical spectrum in VASP, 4 runs (100 atoms): 439 to 689 s each on 16 vCPUs (AMD EPYC, Intel Xeon)."]}